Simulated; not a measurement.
{"formula": "MnAlGe", "space_group": "Pnma", "property": "magnetic ground state among collinear orders", "method": {"name": "r²SCAN", "program": "dft", "known_error": "On metals of V to Ni other than oxides and halides in our tests, it told rightly whether a magnet has a net moment or is an antiferromagnet in 82 of 96, made strong magnets' net moments 14% too large on average, and gave moments to 13 of 22 that have no magnetic order. Its competing phases and elements may have used one too. Put on one zero, their energies agreed within 0.13 meV per atom in nine of ten, but about one magnetic run in fifty ended in another state."}, "notes": ["The moments are spins alone, and a site's is that within a sphere whose radius is about 0.4 of its atom's shortest bond.", "r²SCAN can give a metal moments that are too large, or that the real one lacks, and can choose the wrong order.", "r²SCAN's large moments on Mn made several metals' volumes over 5% too large in our tests."], "caution": "Some of these results are doubtful; see the notes after them.", "structure": {"cell": {"a": 5.808, "b": 3.643, "c": 8.214}, "sites": [["Mn", "4c", 0.1203, 0.25, 0.2448], ["Al", "4c", 0.1298, 0.25, 0.5813], ["Ge", "4c", 0.1421, 0.25, 0.9018]], "relaxed_in": "r²SCAN", "starting_structure": "a calculated one from the Alexandria database"}, "values": {"magnetic_order": "antiferromagnetic", "kind_of_order_is_decided_in_this_method": true, "net_moment_μB_per_formula_unit": 0.0, "site_moments_μB": {"Mn": [3.09, -3.09], "Al": [0.06, -0.06], "Ge": [0.05, -0.05]}, "list_of_orders": [{"order": "the ground state's order (spins opposed in none of the Mn–Mn pairs at 2.89 Å, none at 3.58 Å and all at 4.66 Å)", "energy_meV_per_magnetic_atom": -181}, {"order": "spins opposed in none of the Mn–Mn pairs at 2.89 Å, all at 3.58 Å and half at 4.66 Å", "energy_meV_per_magnetic_atom": -121}, {"order": "spins opposed in half of the Mn–Mn pairs at 2.89 Å, none at 3.58 Å and all at 4.66 Å", "energy_meV_per_magnetic_atom": -79}, {"order": "spins opposed in half of the Mn–Mn pairs at 2.89 Å, none at 3.58 Å and half at 4.66 Å", "energy_meV_per_magnetic_atom": -60}, {"order": "spins opposed in all of the Mn–Mn pairs at 2.89 Å, none at 3.58 Å and all at 4.66 Å", "energy_meV_per_magnetic_atom": -13.9}, {"order": "parallel spins", "energy_meV_per_magnetic_atom": 0}]}, "measured": ["Measured on MnAlGe (Cu2Sb type, P4/nmm): saturation moment per atom 0.567 μB.", "Measured on MnAlGe (Cu2Sb type, P4/nmm): saturation moment per atom 0.567 μB (spontaneous moment)."], "ground_state": {"method": "r²SCAN", "program": "dft", "energy_above_hull_meV_per_atom": 136}, "notes_on_the_results": {"notes": ["By their coarse meshes of k-points, the list's energies can be several meV off.", "Another structure of this formula, a measured one (COD 9008318) in space group P4/nmm, lies 117 meV per atom below the crystal.", "Spins are parallel out to 3.64 Å, and opposed in all of the Mn–Mn pairs at 4.63 Å and in none at 4.66 Å. The spins form alternating (001) layers, 4.1 Å apart.", "This is the lowest state found from 16 collinear starts. The list's distances and energies, per Mn, are from rougher runs with fewer k-points, on the structure relaxed from parallel spins. With the two compared states relaxed and with the full k-points, this state lies 185 meV per Mn below parallel spins. The list leaves out further states, from −41 up."]}}